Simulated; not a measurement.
{"formula": "Sc3Ni2CuZn3", "space_group": "P-62m", "property": "relaxed structure and formation energy", "method": {"name": "r²SCAN", "program": "dft", "known_error": "On alloys and other crystals with few anions or none in our tests, it missed measured formation enthalpies by 0.05 eV per atom and volumes by 1.5% on average. Its competing phases and elements may have used any of our builds. Put on one zero, their energies agreed within 0.13 meV per atom in nine of ten, but about one magnetic run in fifty ended in another state."}, "notes": ["A learned potential took the relaxation's first steps, and DFT finished it. No distortion of lower symmetry was looked for, except any that an order of spins or orbitals brings, so the crystal may be unstable against one.", "The hull is built from a list of measured and predicted phases of these elements, in the same method. Most of those were relaxed by a learned potential and then loosely by DFT, which in a few left the potential's cell as it was.", "In our tests the cohesive energies of 22 transition metals missed by 0.4 eV per atom on average, and a compound carries its elements' errors in proportion.", "The states at the Fermi level are averaged over about 0.1 eV.", "The formation energy is relative to hcp Sc (ferromagnetic in r²SCAN, unlike the real metal; the moments lower that metal by about 40 meV per Sc atom), ferromagnetic fcc Ni, fcc Cu and hcp Zn.", "Our list of phases has no other structure of this formula, so none was compared."], "structure": {"cell": {"a": 6.892, "c": 3.393}, "sites": [["Sc", "3f", 0.411, 0, 0], ["Ni", "2d", "1/3", "2/3", 0.5], ["Cu", "1a", 0, 0, 0], ["Zn", "3g", 0.7404, 0, 0.5]], "relaxed_in": "r²SCAN", "before_relaxation": {"source": "a calculated one from the Open Quantum Materials Database", "space_group": "P-62m", "cell": {"a": 6.835, "c": 3.52}, "sites": [["Sc", "3f", 0.4123, 0, 0], ["Ni", "2d", "1/3", "2/3", 0.5], ["Cu", "1a", 0, 0, 0], ["Zn", "3g", 0.7419, 0, 0.5]]}}, "values": {"formation_energy_eV_per_atom": -0.418, "energy_above_hull_meV_per_atom": 15, "cohesive_energy_eV_per_atom": 3.72, "band_gap_eV": 0.0, "states_at_fermi_level_per_eV_per_atom": 0.73, "unenhanced_sommerfeld_coefficient_mJ_per_K2_per_mol_of_atoms": 1.72, "density_g_per_cm3": 6.09, "volume_Å3_per_atom": 15.51, "magnetic_order": "none", "dimensions_of_bonding": 3, "is_polar": false, "nearest_neighbours_Å": {"Cu–Zn": 2.47, "Ni–Zn": 2.59, "Sc–Ni": 2.69}, "neighbours": {"Sc": "4 Ni at 2.69 Å, 1 Cu at 2.83 Å, 6 Zn (2 at 2.83 and 4 at 3.01 Å) and 2 Sc at 3.39 Å", "Ni": "3 Zn at 2.59 Å and 6 Sc at 2.69 Å", "Cu": "6 Zn at 2.47 Å and 3 Sc at 2.83 Å", "Zn": "2 Cu at 2.47 Å, 2 Ni at 2.59 Å and 6 Sc (2 at 2.83 and 4 at 3.01 Å)"}, "shortest_distances_of_other_pairs_Å": {"Zn–Zn": 3.1, "Ni–Ni": 3.39, "Cu–Cu": 3.39}, "lowest_mixture_of_other_formulas": [{"formula": "ScNiZn", "space_group": "Cmcm", "share_of_atoms": 0.667, "formation_energy_eV_per_atom": -0.48, "structure_is_by_analogy": true}, {"formula": "ScCuZn", "space_group": "P-62m", "share_of_atoms": 0.333, "formation_energy_eV_per_atom": -0.338, "structure_is_from": "OQMD"}], "energy_above_that_mixture_meV_per_atom": 15}, "notes_on_the_results": {"notes": ["No lower state came from starting with parallel or opposed spins."]}, "run_times": {"relaxation_and_ground_state": ["The learned potential PET-OMat, first guess at the structure, which DFT may not use (9 atoms): 8 s on 4 vCPUs (Intel Xeon).", "r²SCAN single point, 9 runs: from 8 s (9 atoms, 250 k-points, light settings) to 35 s (18 atoms, 5×5×5 k-mesh, spin-polarised, light settings) on 4 vCPUs (AMD EPYC), summing to 2.9 min.", "r²SCAN single point, 3 runs (18 atoms, 180 k-points, spin-polarised, light settings): 25 to 29 s each on 16 vCPUs (AMD EPYC), summing to 81 s.", "r²SCAN relaxation (9 atoms, 297 k-points, 7 steps): 32 s on 4 vCPUs (AMD EPYC).", "r²SCAN relaxation (9 atoms, 896 k-points, 7 steps): 20 s on 16 vCPUs (AMD EPYC).", "r²SCAN single point with band energies (9 atoms, 432 k-points, bands at 158 k-points): 12 s on 16 vCPUs (AMD EPYC).", "Together these used 44 vCPU-minutes."]}}